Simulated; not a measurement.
{"formula": "BaSnO3", "space_group": "Pm-3m", "property": "the electronic and static permittivities, Born charges and optical vibrations at Γ", "method": {"name": "the dielectric response, starting from the crystal as relaxed in HSE06", "program": "our DFT code", "run_in": "HSE06", "as_run": ["Our DFT code calculated the response to a field and the vibrations at Γ by perturbation theory in HSE06, for the relaxed crystal."], "by_quantity": ["birefringence: HSE06, of the electrons alone, at long wavelengths; in size", "refractive index: HSE06, of the electrons alone, at long wavelengths"], "in_general": "Perturbation theory gives the electronic permittivity and, except in most magnets, the Born charges. Where it can't take the ground state's functional, another stands in. Harmonic vibrations give the ions' part. Against measurements, r²SCAN's electronic permittivity was typically 5% off (HSE06's 2%), at worst 31% high or 66% low, and the top frequency 3%. Across 120 crystals, r²SCAN's static permittivity was typically 4% off below 20, and 21% above. Our DFT code gives the electrons' response and force constants. A repeat uses VASP. Our own scripts take slopes where runs give only forces or Berry phases, impose symmetry and sum rules, find the modes, and apply Gonze and Lee's formulas."}, "notes": ["Our DFT code calculated the response to a field and the vibrations at Γ by perturbation theory in HSE06, for the relaxed crystal."], "values": {"electronic_permittivity": 4.1, "static_permittivity": 19.4, "refractive_index": 2.025, "birefringence": 0, "lowest_optical_vibration_at_Γ_in_cm⁻¹": 126, "highest_vibration_at_Γ_without_the_longitudinal_shift_in_cm⁻¹": 620, "highest_vibration_at_Γ_with_the_longitudinal_shift_in_cm⁻¹": 720}, "structure": {"cell": {"a": 4.121}, "sites": [["Ba", "1a", 0, 0, 0], ["Sn", "1b", 0.5, 0.5, 0.5], ["O", "3c", 0, 0.5, 0.5]], "relaxed_in": "HSE06", "starting_structure": "a measured one from the Crystallography Open Database"}, "notes_on_the_results": {"notes": ["Electronic permittivity ε∞, with the ions held: 4.10. Well below the gap and above the vibrations, the mean gives a refractive index of 2.025.", "Born charges in e, as means over directions: Ba +2.75, Sn +4.48, O −2.41 (principal values −3.34, −1.94 and −1.94).", "Static permittivity, with the ions free and the cell held: 19.4. Of the 15.3 that the ions add to the mean, 8.22 comes from the vibration at 249 cm⁻¹ (kinetic energy 72% O and 28% Sn) and 6.13 from that at 126 cm⁻¹ (55% Ba, 28% Sn and 17% O). The polar vibrations' mean frequency, weighted by what each adds and taken over inverse squares, is 172 cm⁻¹.", "Optical vibrations at Γ, without the longitudinal shift, in cm⁻¹: 126* (×3), 229 (×3), 249* (×3), 620* (×3). Those marked * are infrared-active. The lowest one's kinetic energy is 55% Ba, 28% Sn and 17% O, and the highest one's 95% O. With the field that a long polar wave brings, the highest frequency in any direction is 720 cm⁻¹, and that vibration's kinetic energy is 90% O."]}, "run_times": {"this_calculation": ["Our DFT code, HSE06 DFPT Γ-point phonons with their ground state (5 atoms, 256 k-points): 1.7 min on 16 vCPUs (Intel Xeon).", "Our DFT code, HSE06 single point (5 atoms, 54 k-points): 5 s on 16 vCPUs (Intel Xeon).", "Our DFT code, HSE06 DFPT permittivity and Born charges with their ground state (5 atoms, 54 k-points, 96-point k-mesh for the field's response in a reduced basis, 3×3×3 k-mesh for the exact exchange in that response): 80 s on 16 vCPUs (Intel Xeon).", "Together these used 50 vCPU-minutes."]}}